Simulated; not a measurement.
{"formula": "VPdAu", "space_group": "I4mm", "property": "optical response and colour of a metal", "method": {"name": "r²SCAN", "program": "dft", "known_error": "In our tests on 21 metals, its reflectance near 633 nm missed the measured one by 4 percentage points in the median, but by 19 to 28 in copper, TiN and AuAl₂, and in an earlier test by 38 in VN."}, "notes": ["The spectrum is that of independent particles, without local fields or spin–orbit coupling. The free electrons' damping isn't calculated, but taken as 0.1 eV. The transitions between bands are smeared by 0.1 eV, and their lifetimes, which would smooth peaks and dips, are left out.", "A reflectance is a flat surface's at normal incidence, and the colour is that of its mirror reflection in daylight. They and ε are means over polarisations. The film is free-standing and has that mean ε, and the sunlight is AM1.5G. The sphere is far smaller than the wavelength, and a value for a range is a mean over photon energy. The dip is the lowest clear local minimum from 390 to 750 nm, and its place is only rough.", "The lowest plasmon is taken as the first energy at which ε₁ rises through zero with an ε₂ under 2, or under 5 if that zero is sharp.", "The remaining notes are on the crystal's structure and ground state.", "r²SCAN can give a metal moments that are too large, or that the real one lacks, and can choose the wrong order.", "r²SCAN's large moments on V made several metals' volumes over 5% too large in our tests."], "caution": "Some of these results are doubtful; see the notes after them.", "values": {"unscreened_plasma_energy_of_free_electrons_eV": 2.95, "least_unscreened_plasma_energy_over_polarisations_eV": 2.85, "polarisation_of_plasmon_and_onset": "none, as they are those of the mean ε", "lowest_plasmon_eV": null, "interband_onset_eV": null, "reflectance_percent": {"450 nm": 60, "550 nm": 52, "633 nm": 54, "650 nm": 55}, "permittivity_at_633_nm": {"ε1": 0.08, "ε2": 19}, "dip_in_reflectance": {"wavelength_nm": 570, "reflectance_percent": 52}, "interband_ε2": {"0.5 eV": 116, "0.75 eV": 61, "1 eV": 46, "1.25 eV": 41, "1.5 eV": 29, "2 eV": 19, "3 eV": 17, "5 eV": 6.3}, "colour_CIELAB": {"L*": 78, "a*": 2, "b*": -6, "C*": 6}, "sunlight_absorbed_by_an_opaque_piece_percent": 38, "daylight_through_a_10_nm_film_percent": 21, "width_of_hyperbolic_range_eV": 0.0, "absorption_of_a_small_sphere_in_water_um2_per_um3": {"400 to 700 nm": 12, "700 to 1350 nm": 4.3}, "mean_interband_ε2_from_800_to_2500_nm": 52}, "structure": {"cell": {"a": 2.827, "c": 11.675}, "sites": [["V", "2a", 0, 0, 0], ["Pd", "2a", 0, 0, 0.3463], ["Au", "2a", 0, 0, 0.6663]], "relaxed_in": "r²SCAN", "starting_structure": "a calculated one from the Alexandria database"}, "ground_state": {"method": "r²SCAN", "program": "dft", "energy_above_hull_meV_per_atom": 25, "magnetic_order": "antiferromagnetic"}, "notes_on_the_results": {"notes": ["The free electrons' plasma energy is 2.95 eV (3.0 across c and 2.9 along c). The mean ε₁ first rises through zero at 0.19 eV, but with an ε₂ of 278 that is too damped to count as a plasmon. The mean ε has no plasmon up to 24 eV.", "Up to 8 eV, the mean ε₂ of the transitions between bands has a local peak of 24 at 2.6 eV. It is already over 1 at 0.3 eV, the lowest energy that is looked at, so no onset is given.", "At 633 nm, by axis, ε is −2.2 + 17i across c and 4.7 + 23i along c.", "The absorption of a small sphere of it in water has no strong, clear peak between 0.5 and 5 eV, but rises to 85 μm² per μm³ by 5 eV. The sphere's plasmon needs ε₁ near −3.5 and a small ε₂.", "From 0.67 eV to 1.31 eV, ε₁ is negative for one polarisation and positive for another, and that is the widest of several such stretches. But to count as hyperbolic it has to be larger in size than ε₂ in both, and no such range is 0.05 eV wide. Within that stretch it comes nearest at 1.16 eV, where ε is −12 + 40i across c and 12 + 39i along c.", "r²SCAN puts the filled d bands of Au too high, so any transitions from them begin too low, in a true metal by some tenths of an eV. These are the figures of the magnetic order that is given, and can change much with that order. The plasma energy and colour can be far off if the moments are false. Its magnetic order, with its orbitals, has less symmetry than the structure, and so adds to any difference between polarisations. Domains, or warmth, would average that part out.", "The remaining notes are on the crystal's structure and ground state.", "The crystal lies 25 meV per atom above another structure of this formula, one from Alexandria in space group C2/c.", "In its magnetic order, a distortion strains the crystal by up to 0.3%, which is averaged out in the structure that is given."]}, "run_times": {"this_property": ["r²SCAN single point with independent-particle optics (6 atoms, 900 k-points, 450-point k-mesh for the optics, 101 bands, k·p interpolation between the k-points, spin-polarised): 2.9 min on 4 vCPUs (AMD EPYC)."]}}